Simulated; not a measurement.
{"formula": "AgSnF6", "space_group": "P-1", "property": "orbital make-up of the electronic states", "method": {"name": "r²SCAN, with Löwdin's projections of the states", "program": "our DFT code", "known_error": "In our tests on 61 crystals, our DFT code and VASP agreed within 0.05 eV on a centre and 1 point on a share nine times in ten, but another choice of orbitals often changes a share by 10 to 60% of itself, and typically moves a centre by 0.1 eV, or by 0.3 for an early metal's d and 0.7 for a metal's p."}, "notes": ["Our DFT code projects the states on free atoms' orbitals, made orthogonal by Löwdin's method, and our own script averages over energy, so counts and shares are approximate.", "A shell's centre is the mean energy of the middle 80% of its filled states, over all its element's atoms, and its marks are the means around their 10% and 90% points. Its count includes its share of the bonds, so a formally empty shell has one too.", "What a shell has below the lowest energy that is counted, as in the 2s bands of N, O and F, is left out, so its count can be short.", "Energies are from the valence-band top, and states are counted down to −12 eV, or −17 for Sn 5s. A shell may have gaps between its marks, so its centre is a mean and needn't be a level. Weight in a distant band can pull a mark far out, and the centre too.", "The shares of the highest filled and the lowest empty state are means over any states that are degenerate with them. Those within 0.3 eV can differ, since a flatter band nearby can outweigh that state.", "The rest of the states lies in shells that aren't named, such as most elements' outer s, or in no orbital, as between the atoms. Most metals' empty p shells aren't projected on, so their neighbours' counts and shares take in part of that weight.", "These states are calculated without spin–orbit coupling, which would split Sn 5p.", "The remaining notes are on the crystal's structure and ground state.", "r²SCAN can choose the wrong magnetic order, or give one to a crystal that really has none."], "caution": "The crystal's structure or ground state is in some doubt; see the notes after the results.", "values": {"filled_shells": {"Ag 4d": {"electrons_per_atom": 9.3, "centre_eV": -2.11, "lower_mark_eV": -4.6, "upper_mark_eV": -0.4}, "Sn 5s": {"electrons_per_atom": 0.5, "centre_eV": -6.87, "lower_mark_eV": -7.1, "upper_mark_eV": -4.6}, "Sn 5p": {"electrons_per_atom": 0.6, "centre_eV": -4.33, "lower_mark_eV": -5.5, "upper_mark_eV": -2.2}, "F 2p": {"electrons_per_atom": 5.6, "centre_eV": -2.91, "lower_mark_eV": -5.2, "upper_mark_eV": -1.4}}, "shares_within_0.3_eV_of_the_valence_band_top_percent": {"Ag 4d": 62, "F 2p": 35, "the rest": 3}, "shares_within_0.3_eV_of_the_conduction_band_bottom_percent": {"Ag 4d": 64, "F 2p": 32, "Sn 5p": 1, "Sn 5s": 1, "the rest": 3}, "shares_of_the_highest_filled_state_percent": {"Ag 4d": 61, "F 2p": 36, "the rest": 3}, "shares_of_the_lowest_empty_state_percent": {"Ag 4d": 63, "F 2p": 32, "Sn 5s": 1, "the rest": 3}}, "structure": {"cell": {"a": 5.149, "b": 5.177, "c": 5.634, "alpha": 65.56, "beta": 88.91, "gamma": 60.87}, "sites": [["Ag", "1a", 0, 0, 0], ["Sn", "1f", 0.5, 0, 0.5], ["F", "2i", 0.1235, 0.1353, 0.2655], ["F", "2i", 0.2486, 0.1652, 0.7378], ["F", "2i", 0.4369, 0.4367, 0.2791]], "relaxed_in": "r²SCAN", "starting_structure": "a measured one from the Crystallography Open Database"}, "ground_state": {"method": "r²SCAN", "program": "our DFT code", "energy_above_hull_meV_per_atom": 0, "magnetic_order": "antiferromagnetic"}, "notes_on_the_results": {"notes": ["The remaining notes are on the crystal's structure and ground state.", "Without a U, the gap in r²SCAN of a compound with moments on an open d shell can be several times too narrow."]}, "run_times": {"this_property": ["Our DFT code, r²SCAN single point with density of states (16 atoms, 90 k-points, 924-point k-mesh for the density of states, spin-polarised): 42 s on 16 vCPUs (AMD EPYC)."]}}